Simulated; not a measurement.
{"subject": "Diffusion of one Hf adatom on W(100)", "series": ["Adatoms on W(100), in which the adatom changes", "Hf adatoms on metals' bcc (100) faces, in which the substrate's metal changes"], "substrate": "The cell has W₉₆ and one adatom, in 12.65 × 12.65 Å at 90°, and is 23.4 Å high. It was cut from the bcc crystal (a = 3.162 Å in r²SCAN+rVV10), and its lowest 32 atoms are held. The clean slab was relaxed in each semilocal method, also from one random shake, after which it distorted by up to 0.27 Å in r²SCAN+rVV10 (which lowers the cell by 1.60 eV). Each method keeps its own lowest structure, and the others' began from r²SCAN+rVV10's. No other reconstruction was tried, whatever the real face does.", "method": {"r²SCAN+rVV10": "Plane-wave PAW in the DFT code, with a cutoff of 450 eV (the middle of a smooth one), 3 × 3 k-points centred on Γ, Gaussian smearing of 0.15 eV extrapolated to zero, and a dipole correction. Spin is collinear, with a free moment. Each site and saddle is converged to 0.03 eV/Å on DFT's own forces, and each saddle's DFT curvature along its path is negative or nearly zero, unless a doubt says otherwise. Forces had an SCF tolerance of 1e-6 eV an atom, which is looser than the default. Each energy had the default, and the program's search for lower electronic states. In a magnetic slab that search keeps the order of the slab's moments.", "PBEsol": "Converged in the same way at its own lattice constant (-0.2%), with a cutoff of 420 eV. Its points began at r²SCAN+rVV10's, and it had no search of its own for other sites or paths.", "RPBE": "Converged in the same way at its own lattice constant (+1.1%), with a cutoff of 420 eV. Its points began at r²SCAN+rVV10's, and it had no search of its own for other sites or paths.", "search": "The learned potential PET-MAD-S v1.6.0 and then PET-OMat-S v1.0.0, corrected to this case's 33 r²SCAN+rVV10 points, proposed the structures. From 9 unlike places it found 2 sites and traced 3 paths between sites, and 3 exchanges with one surface atom, of which DFT followed the lowest if it came within about 0.6 eV of the hops. Every energy here is DFT's, but which sites a saddle joins, and the stability of each point in other directions, rest on that corrected potential.", "left_out": "The energies have no zero-point or thermal part, and no spin–orbit coupling. The cell is neutral, and the surface has no defects but those named."}, "known_errors": ["Against 87 measured barriers on flat faces, mostly of metals, r²SCAN+rVV10's median error is 26% (0.08 eV), more often too high than too low, which misses our mark of 20%. Between cases that share an adatom or a substrate and differ by over 0.1 eV, it has the right order in 169 of 186 pairs, with a mean error of 47% of the mean difference. The measurements have errors too, and those of different laboratories sometimes differ severalfold. On the 67 that all three have, the median errors are 25% in r²SCAN+rVV10, 26% in PBEsol and 19% in RPBE.", "Against 26 measured adsorption energies of metal atoms, nearly all on metals, r²SCAN+rVV10's median error is 26% (0.53 eV; always guessing the measured median gives 15%), and it binds too strongly in 21. That misses our mark of 10%.", "A harder search from other starts, begun on another potential, was made for 24 random cases of this sort. It changed none of 31 barriers by over 0.03 eV, and 2 more had a value in only one of the searches. Rearranged structures are only met by chance, and it met one over 0.1 eV below the usual search's lowest in 1 of those cases. In one its lowest site was 1.6 eV (20%) higher.", "In 15 random cases on flat metals, two more layers with a finer k-mesh and more vacuum changed barriers by a mean of 0.01 eV (2% of their mean size) and at most 0.03 eV, and adsorption energies by a mean of 0.04 eV (1% or less of their mean size) and at most 0.14 eV. In 1 case the larger cell gave no barrier. In one more the two cells' lowest sites were unlike structures, 2.8 eV apart.", "In 11 random cases on flat metals, a wider cell changed barriers by a mean of 0.01 eV (3% of their mean size) and at most 0.07 eV, and adsorption energies by a mean of 0.04 eV (1% of their mean size) and at most 0.11 eV. In one more the two cells' lowest sites were unlike structures, 1.1 eV apart."], "meanings": "An adsorption energy is from the clean slab and the free atom, and is negative where the atom binds. A barrier for hopping is the highest saddle on the lowest route that was found from the adatom's lowest site to a copy of it, less that site's energy. A structure counts as rearranged, and not as a site, if an atom of the slab has left its place, or if the adatom lies over 2 Å below where it would touch the slab from above (by covalent radii). In an exchange the adatom takes a surface atom's place, and that atom becomes the adatom. Its barrier also counts from the lowest site.", "doubts": ["Some of these results are doubtful; see the notes after them."], "energies_eV": {"barrier for hopping, in the easiest direction": {"r²SCAN+rVV10": 1.287, "PBEsol": 1.378, "RPBE": 1.342}, "barrier for hopping, in any other direction": {"r²SCAN+rVV10": 1.826, "PBEsol": 1.908, "RPBE": 1.721}, "barrier for exchange with a surface atom": {"r²SCAN+rVV10": 2.03, "PBEsol": 1.895, "RPBE": 1.884}, "adsorption energy": {"r²SCAN+rVV10": -7.181, "PBEsol": -7.723, "RPBE": -6.39}}, "agreement_between_methods": ["The barrier for hopping spans 0.091 eV among these 3 methods, or 7% of their mean size.", "The adsorption energy spans 1.333 eV among these 3 methods, or 19% of their mean size.", "Of the easiest hop and exchange, the easiest hop is lower in r²SCAN+rVV10, PBEsol and RPBE.", "They agree on the sign of each energy that more than one of them gives."], "rates_per_second": {"about": "At 25, 100, 250 and 400 °C, for crossing one copy of that saddle from the site that its barrier counts from, by transition-state theory with no tunnelling or recrossing. Every method takes r²SCAN+rVV10's prefactors, which treat the adatom alone, on a held slab, as a quantum harmonic oscillator. The prefactors haven't been checked against measurements, and an error of 0.1 eV in a barrier changes a rate 49-fold at 25 °C and 5.6-fold at 400 °C.", "hopping, in the easiest direction": {"prefactor": "2.2e12, 2.2e12, 2.2e12, 2.2e12 (from vibrations of 2.9, 2.9 and 4.1 THz at the site, and 3.6 and 4.4 THz across the saddle)", "r²SCAN+rVV10": "3.9e-10, 9.1e-6, 8.8e-1, 5.1e2", "PBEsol": "1.1e-11, 5.4e-7, 1.2e-1, 1.1e2", "RPBE": "4.5e-11, 1.6e-6, 2.6e-1, 2.0e2", "fastest_over_slowest": "35, 17, 7.5, 4.8"}, "hopping, in any other direction": {"prefactor": "3.2e12, 3.2e12, 3.2e12, 3.2e12 (from vibrations of 2.9, 2.9 and 4.1 THz at the site, and 2.7 and 4.0 THz across the saddle)", "r²SCAN+rVV10": "4.4e-19, 7.0e-13, 8.3e-6, 6.9e-2", "PBEsol": "1.8e-20, 5.5e-14, 1.3e-6, 1.7e-2", "RPBE": "2.6e-17, 1.8e-11, 8.5e-5, 4.2e-1", "fastest_over_slowest": "1.4e3, 3.4e2, 63, 25"}, "exchange with a surface atom": {"prefactor": "2.2e12, 2.2e12, 2.2e12, 2.2e12 (assumed to be that for hopping in the easiest direction, so these rates may be tenfold off or more)", "r²SCAN+rVV10": "1.1e-22, 8.4e-16, 6.1e-8, 1.4e-3", "PBEsol": "2.0e-20, 5.6e-14, 1.2e-6, 1.4e-2", "RPBE": "3.1e-20, 7.9e-14, 1.6e-6, 1.7e-2", "fastest_over_slowest": "2.9e2, 94, 25, 12"}}, "routes_in_r²SCAN+rVV10": {"barrier for hopping, in the easiest direction": "On the corrected potential the route has 2 moves, of 3.1 and 3.1 Å, and advances by (-3.2, -3.2) Å.", "barrier for hopping, in any other direction": "On the corrected potential the route has 3 moves, of 3.2, 1.6 and 1.6 Å, and advances by (3.2, -3.2) Å.", "barrier for exchange with a surface atom": "On the corrected potential the W atom that is pushed out ends 4.7 Å from where the adatom was."}, "sites_and_saddles_in_r²SCAN+rVV10": {"lowest site": {"place": "0.2 Å from a fourfold hollow", "nearest_neighbours_A": "1 W at 2.73, 2 W at 2.76, 1 W at 2.80, 1 W at 3.06", "height_over_the_clean_slab's_outermost_atom_A": 1.58, "most_displaced_atom_of_the_slab": "W, by 0.18 Å", "adatom's_Bader_charge_e": 0.66, "adatom's_Hirshfeld_moment_muB": -0.02, "cell's_moment_muB": 12.76, "change_in_the_work_function_eV": -0.41, "atoms_around_the_adatom_A": "Hf 0.00 0.00 0.00; W -1.56 1.56 -1.59; W 1.48 1.70 -1.58; W -1.70 -1.48 -1.58; W 1.64 -1.64 -1.57; W -0.04 0.04 -3.06"}, "saddle of the hop in the easiest direction": {"energy_over_the_lowest_site_eV": 1.287, "place": "0.2 Å from a bridge", "nearest_neighbours_A": "1 W at 2.45, 1 W at 2.46", "height_over_the_clean_slab's_outermost_atom_A": 1.3, "most_displaced_atom_of_the_slab": "W, by 0.44 Å", "adatom's_Bader_charge_e": 0.78, "adatom's_Hirshfeld_moment_muB": 0.0, "cell's_moment_muB": 13.3, "change_in_the_work_function_eV": -0.16, "adatom's_rough_share_of_the_motion_along_the_path": 0.86, "atoms_around_the_adatom_A": "Hf 0.00 0.00 0.00; W -2.16 -0.14 -1.14; W 2.15 -0.29 -1.17; W 0.01 1.30 -2.75; W -0.02 -1.74 -2.70; W -1.45 2.66 -1.24; W 1.33 2.95 -1.26; W 1.47 -3.11 -1.26; W -1.39 -3.46 -1.28"}, "saddle of the hop in another direction": {"energy_over_the_lowest_site_eV": 1.826, "place": "a bridge", "nearest_neighbours_A": "2 W at 2.55", "height_over_the_clean_slab's_outermost_atom_A": 1.94, "most_displaced_atom_of_the_slab": "W, by 0.24 Å", "adatom's_Bader_charge_e": 0.65, "adatom's_Hirshfeld_moment_muB": 0.0, "cell's_moment_muB": 0.8, "change_in_the_work_function_eV": -0.4, "adatom's_rough_share_of_the_motion_along_the_path": 0.94, "atoms_around_the_adatom_A": "Hf 0.00 0.00 0.00; W 0.09 1.62 -1.97; W -0.09 -1.62 -1.97; W 1.60 -0.02 -3.38; W -1.60 0.01 -3.38; W -2.92 -1.79 -1.90; W 2.92 1.79 -1.90"}, "saddle of the exchange": {"energy_over_the_lowest_site_eV": 2.03, "nearest_neighbours_A": "1 W at 2.73, 1 W at 2.74, 1 W at 2.80, 1 W at 2.93, 1 W at 2.97", "height_over_the_clean_slab's_outermost_atom_A": 1.2, "most_displaced_atom_of_the_slab": "W, by 1.34 Å, with its neighbours 1 W at 2.40, 1 W at 2.58, 1 W at 2.70, 1 Hf at 2.93 Å", "adatom's_Bader_charge_e": 0.77, "adatom's_Hirshfeld_moment_muB": -0.07, "change_in_the_work_function_eV": -0.19, "adatom's_rough_share_of_the_motion_along_the_path": 0.18, "atoms_around_the_adatom_A": "Hf 0.00 0.00 0.00; W 2.11 -1.22 -1.23; W -1.24 2.14 -1.17; W 0.52 0.36 -2.72; W -1.95 -2.08 -0.68; W 2.03 1.80 -1.19; W -2.61 0.29 -2.60; W 0.45 -2.78 -2.61"}, "end of the exchange": {"nearest_neighbours_A": "1 W at 2.74, 2 W at 2.89, 1 W at 2.90, 1 W at 2.94, 1 W at 3.05, 1 W at 3.10, 1 W at 3.14", "height_over_the_clean_slab's_outermost_atom_A": 0.37, "most_displaced_atom_of_the_slab": "W, by 2.89 Å, with its neighbours 1 W at 2.48, 1 W at 2.55, 1 W at 2.57, 1 Hf at 2.74 Å", "place": "in the place of the atom that it pushed out", "adatom's_Bader_charge_e": 1.29, "adatom's_Hirshfeld_moment_muB": -0.03, "cell's_moment_muB": 0.2, "change_in_the_work_function_eV": -0.31, "atoms_around_the_adatom_A": "Hf 0.00 0.00 0.00; W -1.77 -1.77 1.12; W -1.58 1.55 -1.86; W 1.57 1.58 -1.84; W 1.58 -1.61 -1.81; W -1.59 -1.61 -1.87; W 3.02 0.09 -0.41; W -0.13 -3.08 -0.34; W -3.12 -0.15 -0.34; W -0.19 3.32 -0.39; W 0.00 -0.04 -3.41"}}, "clean_surface": {"work_function_eV": {"r²SCAN+rVV10": 4.43, "PBEsol": 4.42, "RPBE": 4.17}, "top_layer's_d_band_centre_from_the_Fermi_level_eV": {"r²SCAN+rVV10": {"W": 0.11}}, "largest_Hirshfeld_moment_of_an_atom_muB": {"r²SCAN+rVV10": 0.47, "PBEsol": 0.0, "RPBE": 0.0}}, "free_atom": {"moment_muB": {"r²SCAN+rVV10": 2.0, "PBEsol": 2.0, "RPBE": 2.0}}, "notes_on_the_results": {"doubts": ["For the clean slab, the program warned in r²SCAN+rVV10 that a lower electronic state was seen but not reached.", "The clean slab is magnetic in r²SCAN+rVV10 (up to 0.47 μB on an atom), but not in PBEsol and RPBE. That magnetism may be an error of the functional, which its values then carry."]}, "run_times": ["r²SCAN+rVV10 relaxation of a bulk metal in the DFT code (1 atoms): 9 s on 8 vCPUs (AMD EPYC).", "r²SCAN+rVV10 relaxation of a clean slab (96 atoms): 1,709 s on 16 vCPUs (AMD EPYC).", "search for sites and paths on the learned potential PET-MAD-S v1.6.0 (97 atoms): 277 s on 8 vCPUs (AMD EPYC).", "r²SCAN+rVV10 single points that steer the search in the DFT code, 8 runs (97 atoms): 2,942 to 9,096 s each on 16 vCPUs (AMD EPYC, AMD EPYC 9755, Intel Xeon, Intel Xeon 6975P-C, Intel Xeon Platinum 8488C).", "search for sites and paths on the learned potential PET-OMat-S v1.0.0, corrected to the DFT points so far, 3 runs (97 atoms): 217 to 434 s each on 8 vCPUs (AMD EPYC).", "r²SCAN+rVV10 points that settle a minimum, and its search for lower states, in the DFT code, 2 runs (97 atoms): 2,525 to 5,645 s each on 16 vCPUs (AMD EPYC).", "convergence of a site or saddle in the DFT code, with no result as it ran out of memory, 3 runs: 2,604 to 8,890 s each on 16 vCPUs (AMD EPYC, Intel Xeon).", "r²SCAN+rVV10 points that settle a saddle, and its search for lower states, in the DFT code, 3 runs (97 atoms): 1,627 to 9,279 s each on 32 vCPUs (AMD EPYC, Intel Xeon, Intel Xeon Platinum 8488C).", "r²SCAN+rVV10 single point of a clean slab, with the search for lower states, in the DFT code (96 atoms): 4,902 s on 16 vCPUs (AMD EPYC).", "r²SCAN+rVV10 states of a free atom in the DFT code (1 atoms): 61 s on 8 vCPUs (AMD EPYC).", "r²SCAN+rVV10 single points for the adatom's vibrations in the DFT code, 3 runs (97 atoms): 2,116 to 4,177 s each on 16 vCPUs (AMD EPYC 9755, Intel Xeon 6975P-C).", "PBEsol relaxation of a bulk metal in the DFT code (1 atoms): 8 s on 8 vCPUs (AMD EPYC).", "PBEsol relaxation of a clean slab, 2 runs (96 atoms): 51 to 537 s each on 16 vCPUs (AMD EPYC).", "PBEsol single point of a clean slab, with the search for lower states, in the DFT code (96 atoms): 509 s on 16 vCPUs (AMD EPYC).", "PBEsol states of a free atom in the DFT code (1 atoms): 22 s on 8 vCPUs (AMD EPYC).", "PBEsol points that settle a minimum, and its search for lower states, in the DFT code (97 atoms): 1,626 s on 16 vCPUs (Intel Xeon 6975P-C).", "PBEsol points that settle a saddle, and its search for lower states, in the DFT code, 3 runs (97 atoms): 1,461 to 2,478 s each on 16 vCPUs (AMD EPYC 9755, Intel Xeon 6975P-C).", "RPBE relaxation of a bulk metal in the DFT code (1 atoms): 7 s on 8 vCPUs (AMD EPYC).", "RPBE relaxation of a clean slab, 2 runs (96 atoms): 40 to 506 s each on 16 vCPUs (AMD EPYC).", "RPBE single point of a clean slab, with the search for lower states, in the DFT code (96 atoms): 444 s on 16 vCPUs (AMD EPYC).", "RPBE states of a free atom in the DFT code (1 atoms): 27 s on 8 vCPUs (AMD EPYC).", "RPBE points that settle a minimum, and its search for lower states, in the DFT code (97 atoms): 1,296 s on 16 vCPUs (Intel Xeon 6975P-C).", "RPBE points that settle a saddle, and its search for lower states, in the DFT code, 3 runs (97 atoms): 1,619 to 2,528 s each on 16 vCPUs (AMD EPYC 9755)."]}